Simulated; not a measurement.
{"formula": "Cs3NaHg2F8", "space_group": "P-3m1", "property": "relaxed structure and formation energy", "method": {"name": "r²SCAN", "program": "dft", "known_error": "On oxides and halides in our tests, it missed measured formation enthalpies by 0.07 eV per atom and volumes by 1% on average. Its competing phases and elements may have used any of our builds. Put on one zero, their energies agreed within 0.13 meV per atom in nine of ten, but about one magnetic run in fifty ended in another state."}, "notes": ["A learned potential took the relaxation's first steps, and DFT finished it. No distortion of lower symmetry was looked for, except any that an order of spins or orbitals brings, so the crystal may be unstable against one.", "The values with spin–orbit coupling rest on a further run, with no atom moved. All the others leave it out.", "The hull is built from a list of measured and predicted phases of these elements, in the same method. Most of those were relaxed by a learned potential and then loosely by DFT, which in a few left the potential's cell as it was.", "A label such as Cs1 counts that element's sites, in the structure's order.", "The formation energy is relative to bcc Cs, bcc Na, solid Hg and F₂ molecules.", "Our list of phases has no other structure of this formula, so none was compared.", "The gap of a halide in r²SCAN is typically 25 to 35% too narrow, by our tests."], "values": {"formation_energy_eV_per_atom": -2.329, "energy_above_hull_meV_per_atom": 85, "cohesive_energy_eV_per_atom": 3.12, "band_gap_eV": 3.37, "gap_is_direct": false, "least_direct_gap_eV": 3.41, "density_g_per_cm3": 5.54, "volume_Å3_per_atom": 20.88, "magnetic_order": "none", "formation_energy_with_spin_orbit_eV_per_atom": -2.327, "band_gap_with_spin_orbit_eV": 3.3, "least_direct_gap_with_spin_orbit_eV": 3.32, "dimensions_of_bonding": 3, "is_polar": false, "nearest_neighbours_Å": {"Hg–F": 2.08, "Na–F": 2.3, "Cs–F": 2.82}, "neighbours": {"Cs1": "12 F (6 at 3.35 and 6 at 3.64 Å) [CsF₁₂ icosahedron]", "Cs2": "10 F (1 at 2.82, 3 at 3.10 and 6 at 3.16 Å)", "Na": "6 F at 2.30 Å [NaF₆ octahedron, angles 84 to 96°]", "Hg": "4 F (1 at 2.08 and 3 at 2.20 Å) [HgF₄, with angles of 93 and 123°]", "F1": "1 Hg at 2.08 Å and 4 Cs (1 at 2.82 and 3 at 3.64 Å)", "F2": "1 Hg at 2.20 Å, 1 Na at 2.30 Å and 4 Cs (1 at 3.10, 2 at 3.16 and 1 at 3.35 Å)"}, "shortest_distances_of_other_pairs_Å": {"Cs–Hg": 3.7, "Cs–Na": 3.76}, "lowest_mixture_of_other_formulas": [{"formula": "Cs3Hg2F7", "space_group": "I4/mmm", "share_of_atoms": 0.857, "formation_energy_eV_per_atom": -2.324, "structure_is_from": "OQMD"}, {"formula": "NaF", "space_group": "Fm-3m", "share_of_atoms": 0.143, "formation_energy_eV_per_atom": -2.951, "structure_is_from": "the Materials Project"}], "energy_above_that_mixture_meV_per_atom": 85}, "structure": {"cell": {"a": 6.264, "c": 8.602}, "sites": [["Cs", "1a", 0, 0, 0], ["Cs", "2d", "1/3", "2/3", 0.3801], ["Na", "1b", 0, 0, 0.5], ["Hg", "2d", "1/3", "2/3", 0.81], ["F", "2d", "1/3", "2/3", 0.0523], ["F", "6i", 0.1633, 0.8367, 0.6701]], "relaxed_in": "r²SCAN", "before_relaxation": {"source": "a calculated one from the Alexandria database", "space_group": "P-3m1", "cell": {"a": 6.467, "c": 8.699}, "sites": [["Cs", "1a", 0, 0, 0], ["Cs", "2d", "1/3", "2/3", 0.3763], ["Na", "1b", 0, 0, 0.5], ["Hg", "2d", "1/3", "2/3", 0.8057], ["F", "2d", "1/3", "2/3", 0.0501], ["F", "6i", 0.1634, 0.8366, 0.6703]]}}, "notes_on_the_results": {"notes": ["Through its 6 F, Na shares corners with 6 Hg. Through its 4 F, Hg shares corners with 3 Na. That count leaves out Cs.", "No moments survive from a start with parallel spins.", "The band gap is indirect, from A to Γ. The least direct gap lies at Γ."]}, "run_times": {"relaxation_and_ground_state": ["The learned potential PET-MAD, first guess at the structure, which DFT may not use (14 atoms): 12 s on 4 vCPUs (AMD EPYC).", "r²SCAN single point, 3 runs (14 atoms): from 7 s (36 k-points) to 19 s (144 k-points) on 4 vCPUs (Intel Xeon), summing to 39 s.", "r²SCAN relaxation (14 atoms, 36 k-points, 4 steps): 17 s on 4 vCPUs (Intel Xeon).", "r²SCAN single point with band energies, 2 runs (14 atoms, 36 k-points): 11 s (bands at 12 k-points) and 18 s (bands at 46 k-points) on 4 vCPUs (Intel Xeon).", "r²SCAN+SOC single point with band energies (14 atoms, 36 k-points, bands at 10 k-points): 11 s on 16 vCPUs (Intel Xeon).", "Together these used 9.4 vCPU-minutes."]}}